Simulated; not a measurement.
{"formula": "La2SnS5", "space_group": "Pbam", "property": "point defect", "of": {"defect": "S vacancy", "site": ["S", "4g", 0.1867, 0.0697, 0]}, "method": {"name": "HSE06 supercell at one k-point, with the atoms held where r²SCAN left them after a search in PBEsol, and corrected for its size", "program": "VASP 6.6.1, with our DFT code for the band gap and the permittivities, and pydefect 0.10.1 for the correction", "known_error": "Seven anion vacancies' levels were 0.5 eV from measured ones on average."}, "notes": ["VASP then ran HSE06 on three of the defect's structures and on the perfect cell, with the atoms held. Those are the states that were stable in r²SCAN or might become so, and the hybrid hasn't tested any other charge. The valence-band top is the perfect cell's highest level, moved by r²SCAN's step from its k-point to the true top, and the gap of 0.6 eV is HSE06's by our DFT code. These values leave out spin–orbit coupling, which hardly changes the ground state's gap."], "caution": "Some of these results are doubtful; see the notes after them.", "values": {"host_band_gap_eV": 0.59, "stable_charges": null, "transition_levels": [{"charges": "+2/+1", "above_valence_band_eV": null, "below_conduction_band_eV": null}, {"charges": "+1/0", "above_valence_band_eV": null, "below_conduction_band_eV": null}]}, "structure": {"cell": {"a": 7.978, "b": 11.352, "c": 4.024}, "sites": [["La", "4g", 0.0742, 0.3312, 0], ["Sn", "2b", 0, 0, 0.5], ["S", "2d", 0, 0.5, 0.5], ["S", "4g", 0.1867, 0.0697, 0], ["S", "4h", 0.1431, 0.7987, 0.5]], "relaxed_in": "r²SCAN", "starting_structure": "a calculated one from the Materials Project"}, "ground_state": {"method": "r²SCAN", "program": "our DFT code", "energy_above_hull_meV_per_atom": 0, "magnetic_order": "none"}, "notes_on_the_results": {"notes": ["Charges from +2 to 0 were calculated, in a supercell of 64 atoms whose images lie 11.3 Å apart. There, at one mean-value k-point, away from Γ, VASP relaxed ten defect structures with PBEsol, and then, with r²SCAN, the best at each charge that the defect held. A relaxation stops, often at its first step in the second functional, once it is predicted to gain under 4 meV more in the first or 8 meV in the second, and that gain is counted. One that runs out of steps may have up to 50 meV left. The size correction (after Kumagai and Oba) uses a static permittivity of 22 to 27 by axis, from our DFT code's perturbation theory with r²SCAN. That functional gives this crystal a direct gap of only 0.31 eV, so the permittivity is a rough one, from a coarse k-mesh that avoids the points of high symmetry. Of three sites it is on the one that is lowest at a charge of +2, by 0.60 and 1.41 eV in PBEsol. Its other charges were started only there, and on another site its levels may differ.", "As the Fermi level rises through the gap, the defect's charge seems to go from +2 to +1, then 0. (+2/+1) isn't settled: at a charge of +1, not every starting structure settled in the search for a distortion that traps its electron. (+1/0) isn't settled: at a charge of +1, not every starting structure settled in the search for a distortion that traps its electron. It isn't known whether the defect can turn negative.", "Counting from the valence-band top, the study from r²SCAN's energies, in the same gap, has (+2/+1) not settled; (+1/0) not settled. Not all of that study's levels are settled.", "At a charge of +2, its 2 nearest Sn (at first 2.63 Å away) move about 0.35 Å outwards, and its nearest La (at first 3.10 Å away) moves about 0.15 Å outwards.", "These further numbers aren't settled. By HSE06's own states, at +2, +1 and 0, (+1/0) lies 0.15 eV inside the conduction band, and (+2/+1) lies 0.25 eV inside the conduction band.", "The remaining notes are on the crystal's structure and ground state.", "In r²SCAN, a gap as narrow as this crystal's is often half the real one, or less."]}, "run_times": {"this_property": ["Our DFT code, r²SCAN single point (16 atoms, 24 k-points): 13 s on 4 vCPUs (AMD EPYC).", "Our DFT code, HSE06 single point with band energies, 2 runs (16 atoms, 48 k-points): 2.0 min (bands at 1 k-point) and 2.6 min (bands at 4 k-points) on 32 vCPUs (AMD EPYC).", "Our DFT code, r²SCAN single point with band energies (16 atoms, 72 k-points, bands at 4 k-points): 24 s on 4 vCPUs (AMD EPYC).", "Our DFT code, r²SCAN DFPT permittivity and Born charges with their ground state (16 atoms, 30 k-points): 2.5 min on 16 vCPUs (AMD EPYC).", "Our DFT code, r²SCAN DFPT Γ-point phonons with their ground state (16 atoms, 30 k-points): 21 min on 16 vCPUs (AMD EPYC).", "pydefect, finite-size charge corrections, 13 runs: 2 to 3 s each on 4 vCPUs, summing to 29 s.", "Its runs, timed or not, include those on the perfect crystal, and the semilocal search for the defect's structures."]}}